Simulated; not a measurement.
{"series": "The ions of Pd(OH)₂₋ₙ(hfac)ₙ, in the gas", "what_changes": "the number of OH ligands that hfac replaces, n", "about": "These values are gathered from the members' own records, and the series may have further members that aren't given here. A pair of members is compared in the methods that have both. The methods disagree on it if two put it in opposite orders, each by more than any stated margin, and it's otherwise too close to tell if one is within that margin. Signs are counted likewise. A percentage is null where the mean size is within the margin. Agreement between methods doesn't show that they're right.", "quantities": [{"quantity": "the vertical ionisation energy, in eV", "methods_and_checks": ["Single points in PySCF, in a triple-zeta basis with diffuse functions (quadruple zeta for CCSD(T)), on ωB97X-D3(BJ) structures, with a shared spin–orbit shift and, unless the value is vertical, zero-point energy. A member may never have been made. The check that follows covers only the members that are marked as within it. On 24 measured vertical ionisation energies of transition metals' compounds (d⁰ and d¹⁰ halides and oxides, metallocenes and two carbonyls), ωB97M-V is off by a mean of 0.22 eV (2.3%), which passes the limit of 5% that was set beforehand, as do its trends."], "members": [{"member": "Pd(OH)2", "note": "In ωB97M-V, Pd(OH)2⁺ at the neutral's structure is a mixture of spins (⟨S²⟩ is 1.51, against 0.75 for a pure doublet), and no energy is corrected for that.", "ωB97M-V": 9.94, "PBE0-D3(BJ)": 9.86, "r²SCAN-D4": 9.78, "B2GP-PLYP-D3(BJ)": 10.24, "CCSD(T)": 10.06}, {"member": "Pd(OH)(hfac)", "ωB97M-V": 9.51, "PBE0-D3(BJ)": 9.17, "r²SCAN-D4": 8.8, "B2GP-PLYP-D3(BJ)": 9.71}, {"member": "Pd(hfac)2", "ωB97M-V": 9.78, "PBE0-D3(BJ)": 9.34, "r²SCAN-D4": 8.99, "B2GP-PLYP-D3(BJ)": 9.96}], "agreement": {"margin": 0.05, "all methods": {"on_each_member's_sign": {"agree": 3, "disagree": 0}, "on_each_pair's_order": {"agree": 3, "disagree": 0}}, "PBE0-D3(BJ) against ωB97M-V": {"on_each_member's_sign": {"agree": 3, "disagree": 0}, "on_each_pair's_order": {"agree": 3, "disagree": 0}, "mean_difference": -0.287, "mean_absolute_difference_as_percent_of_the_mean_size": 2.9, "mean_absolute_difference_in_changes_between_members_as_percent_of_their_mean_size": 83.7}, "r²SCAN-D4 against ωB97M-V": {"on_each_member's_sign": {"agree": 3, "disagree": 0}, "on_each_pair's_order": {"agree": 3, "disagree": 0}, "mean_difference": -0.553, "mean_absolute_difference_as_percent_of_the_mean_size": 5.7, "mean_absolute_difference_in_changes_between_members_as_percent_of_their_mean_size": 146.5}, "B2GP-PLYP-D3(BJ) against ωB97M-V": {"on_each_member's_sign": {"agree": 3, "disagree": 0}, "on_each_pair's_order": {"agree": 3, "disagree": 0}, "mean_difference": 0.227, "mean_absolute_difference_as_percent_of_the_mean_size": 2.3, "mean_absolute_difference_in_changes_between_members_as_percent_of_their_mean_size": 27.9}}}, {"quantity": "the adiabatic ionisation energy, in eV", "methods_and_checks": ["Single points in PySCF, in a triple-zeta basis with diffuse functions (quadruple zeta for CCSD(T)), on ωB97X-D3(BJ) structures, with a shared spin–orbit shift and, unless the value is vertical, zero-point energy. A member may never have been made. Each ion has the lowest form that any start reached. Other isomers weren't searched for, and may lie lower. The check that follows covers only the members that are marked as within it. On 23 measured adiabatic ionisation energies of transition metals' compounds (small oxides, carbonyls, Cp compounds and three monofluorides), ωB97M-V is off by a mean of 0.22 eV (2.9%), which passes the limit of 5% that was set beforehand, as do its trends."], "members": [{"member": "Pd(OH)2", "ωB97M-V": 9.68, "PBE0-D3(BJ)": 9.56, "r²SCAN-D4": 9.44, "B2GP-PLYP-D3(BJ)": 9.99, "CCSD(T)": 9.84}, {"member": "Pd(OH)(hfac)", "ωB97M-V": 9.31, "PBE0-D3(BJ)": 8.98, "r²SCAN-D4": 8.68, "B2GP-PLYP-D3(BJ)": 9.46}, {"member": "Pd(hfac)2", "ωB97M-V": 9.47, "PBE0-D3(BJ)": 9.28, "r²SCAN-D4": 9.04, "B2GP-PLYP-D3(BJ)": 9.6}], "agreement": {"margin": 0.05, "all methods": {"on_each_member's_sign": {"agree": 3, "disagree": 0}, "on_each_pair's_order": {"agree": 3, "disagree": 0}}, "PBE0-D3(BJ) against ωB97M-V": {"on_each_member's_sign": {"agree": 3, "disagree": 0}, "on_each_pair's_order": {"agree": 3, "disagree": 0}, "mean_difference": -0.213, "mean_absolute_difference_as_percent_of_the_mean_size": 2.2, "mean_absolute_difference_in_changes_between_members_as_percent_of_their_mean_size": 56.8}, "r²SCAN-D4 against ωB97M-V": {"on_each_member's_sign": {"agree": 3, "disagree": 0}, "on_each_pair's_order": {"agree": 3, "disagree": 0}, "mean_difference": -0.433, "mean_absolute_difference_as_percent_of_the_mean_size": 4.6, "mean_absolute_difference_in_changes_between_members_as_percent_of_their_mean_size": 105.4}, "B2GP-PLYP-D3(BJ) against ωB97M-V": {"on_each_member's_sign": {"agree": 3, "disagree": 0}, "on_each_pair's_order": {"agree": 3, "disagree": 0}, "mean_difference": 0.197, "mean_absolute_difference_as_percent_of_the_mean_size": 2.1, "mean_absolute_difference_in_changes_between_members_as_percent_of_their_mean_size": 48.6}}}, {"quantity": "the adiabatic electron affinity, in eV", "methods_and_checks": ["Single points in PySCF, in a triple-zeta basis with diffuse functions (quadruple zeta for CCSD(T)), on ωB97X-D3(BJ) structures, with a shared spin–orbit shift and, unless the value is vertical, zero-point energy. A member may never have been made. Each ion has the lowest form that any start reached. Other isomers weren't searched for, and may lie lower. The check that follows covers only the members that are marked as within it. On 36 measured adiabatic electron affinities of transition metals' compounds (mostly oxides and carbonyls, with only two halides), ωB97M-V is off by a mean of 0.20 eV (9.8%), which passes the limit of 12% that was set beforehand, as do its trends."], "members": [{"member": "Pd(OH)2", "ωB97M-V": 2.46, "PBE0-D3(BJ)": 2.29, "r²SCAN-D4": 2.27, "B2GP-PLYP-D3(BJ)": 2.55, "CCSD(T)": 2.63}, {"member": "Pd(OH)(hfac)", "ωB97M-V": 2.9, "PBE0-D3(BJ)": 2.74, "r²SCAN-D4": 2.63, "B2GP-PLYP-D3(BJ)": 2.87}, {"member": "Pd(hfac)2", "ωB97M-V": 2.87, "PBE0-D3(BJ)": 2.66, "r²SCAN-D4": 2.48, "B2GP-PLYP-D3(BJ)": 2.8}], "agreement": {"margin": 0.05, "all methods": {"on_each_member's_sign": {"agree": 3, "disagree": 0}, "on_each_pair's_order": {"agree": 2, "disagree": 0, "too_close_to_tell": 1}}, "PBE0-D3(BJ) against ωB97M-V": {"on_each_member's_sign": {"agree": 3, "disagree": 0}, "on_each_pair's_order": {"agree": 2, "disagree": 0, "too_close_to_tell": 1}, "mean_difference": -0.18, "mean_absolute_difference_as_percent_of_the_mean_size": 6.6, "mean_absolute_difference_in_changes_between_members_as_percent_of_their_mean_size": 11.4}, "r²SCAN-D4 against ωB97M-V": {"on_each_member's_sign": {"agree": 3, "disagree": 0}, "on_each_pair's_order": {"agree": 2, "disagree": 0, "too_close_to_tell": 1}, "mean_difference": -0.283, "mean_absolute_difference_as_percent_of_the_mean_size": 10.3, "mean_absolute_difference_in_changes_between_members_as_percent_of_their_mean_size": 45.5}, "B2GP-PLYP-D3(BJ) against ωB97M-V": {"on_each_member's_sign": {"agree": 3, "disagree": 0}, "on_each_pair's_order": {"agree": 2, "disagree": 0, "too_close_to_tell": 1}, "mean_difference": -0.00333, "mean_absolute_difference_as_percent_of_the_mean_size": 2.3, "mean_absolute_difference_in_changes_between_members_as_percent_of_their_mean_size": 36.4}}}, {"quantity": "the peak of the total cross section for ionisation by electrons, in Å²", "methods_and_checks": ["The binary-encounter-Bethe (BEB) model, on PySCF's Hartree–Fock orbitals with its threshold moved to DFT's ionisation energy, or on G₀W₀'s levels from ωB97X-D3(BJ). Both have core potentials beyond Ne. On 1 measured peak cross section of a transition metal's compound, BEB on Hartree–Fock's levels is off by 0.30 Å² (2.0%), but that is too few to judge."], "members": [{"member": "Pd(OH)2", "BEB on Hartree–Fock's levels": 8.18, "BEB on G₀W₀'s levels": 10.3}, {"member": "Pd(OH)(hfac)", "BEB on Hartree–Fock's levels": 20.9, "BEB on G₀W₀'s levels": 25.7}, {"member": "Pd(hfac)2", "BEB on Hartree–Fock's levels": 33.0}], "agreement": {"BEB on G₀W₀'s levels against BEB on Hartree–Fock's levels": {"on_each_member's_sign": {"agree": 2, "disagree": 0}, "on_each_pair's_order": {"agree": 1, "disagree": 0}, "mean_difference": 3.46, "mean_absolute_difference_as_percent_of_the_mean_size": 23.8, "mean_absolute_difference_in_changes_between_members_as_percent_of_their_mean_size": 21.1}}}, {"quantity": "the mean static electronic polarisability, in Å³", "methods_and_checks": ["ωB97M-V without its VV10 term, in PySCF, with all electrons in x2c-TZVPPall and diffuse functions. The polarisability is the electronic part alone, from the dipole in small static fields. The check that follows covers only the members that are marked as within it. On 16 measured polarisabilities (of hydrides, halides, three metallocenes and OsO4), ωB97M-V is off by a mean of 0.31 Å³ (3.6%), which passes the limit of 6% that was set beforehand, as do its trends."], "members": [{"member": "Pd(OH)2", "ωB97M-V": 7.48}, {"member": "Pd(OH)(hfac)", "ωB97M-V": 16.8}, {"member": "Pd(hfac)2", "ωB97M-V": 27.6}]}]}